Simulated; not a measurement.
{"series": "Permittivity and gap: rutile TiO₂ with 1 Ge for Ti in 8 formula units, as a (hkl) film at +2% biaxial strain", "what_changes": "the film's plane", "about": "These values are gathered from the members' own records, and the series may have further members that aren't given here. A pair of members is compared in the methods that have both. The methods disagree on it if two put it in opposite orders, each by more than any stated margin, and it's otherwise too close to tell if one is within that margin. Signs are counted likewise. A percentage is null where the mean size is within the margin. Agreement between methods doesn't show that they're right.", "quantities": [{"quantity": "1000 over the static permittivity normal to the film", "methods_and_checks": ["DFT in VASP at 0 K, in small ordered cells, from structures that the learned potential PET-MAD proposed. Each functional has its own relaxations. A ferroelectric cell's permittivity is that of one frozen domain. So a dopant or strain that makes it more polar can lower it here, and yet raise it at room temperature, by bringing the Curie point nearer. No such permittivity has a check against measurements. Of the checks against measurements that bear on such cells, r²SCAN+rVV10 passed 1 and missed 4, as the members' records say. It missed the check of changes with doping and alloying. A doped cell is one arrangement in one shape of cell, either of which can decide the sign of a change. Undoped rutile TiO₂ is much too soft here. Its permittivity in r²SCAN+rVV10 is about 270 along a and 440 along c, against a measured 90 and 167 at room temperature, and 115 and 251 at 4 K (Samara and Peercy). So it probably turns polar too readily with strain or dopants. In PBEsol even the stress-free crystal distorts, by its vibration at (½, ½, ¼), which the real one doesn't."], "members": [{"note": "By formal charges, its ions' shifts give a polarisation in µC/cm² of 0 in r²SCAN+rVV10, 2.3 in PBEsol and 0 in the LDA. Its own record lists a doubt.", "r²SCAN+rVV10": 5.4, "PBEsol": 4.4, "LDA": 4.9}, {"note": "By formal charges, its ions' shifts give a polarisation in µC/cm² of 0 in r²SCAN+rVV10, 9.5 in PBEsol and 7 in the LDA. Its own record lists a doubt.", "r²SCAN+rVV10": 7.7, "PBEsol": 3.4, "LDA": 6.6}]}, {"quantity": "1000 over the mean static permittivity", "methods_and_checks": ["DFT in VASP at 0 K, in small ordered cells, from structures that the learned potential PET-MAD proposed. Each functional has its own relaxations. A ferroelectric cell's permittivity is that of one frozen domain. So a dopant or strain that makes it more polar can lower it here, and yet raise it at room temperature, by bringing the Curie point nearer. No such permittivity has a check against measurements. Of the checks against measurements that bear on such cells, r²SCAN+rVV10 passed 1 and missed 4, as the members' records say. It missed the check of changes with doping and alloying. A doped cell is one arrangement in one shape of cell, either of which can decide the sign of a change. Undoped rutile TiO₂ is much too soft here. Its permittivity in r²SCAN+rVV10 is about 270 along a and 440 along c, against a measured 90 and 167 at room temperature, and 115 and 251 at 4 K (Samara and Peercy). So it probably turns polar too readily with strain or dopants. In PBEsol even the stress-free crystal distorts, by its vibration at (½, ½, ¼), which the real one doesn't."], "members": [{"note": "By formal charges, its ions' shifts give a polarisation in µC/cm² of 0 in r²SCAN+rVV10, 2.3 in PBEsol and 0 in the LDA. Its own record lists a doubt.", "r²SCAN+rVV10": 3.7, "PBEsol": 3.1, "LDA": 4.5}, {"note": "By formal charges, its ions' shifts give a polarisation in µC/cm² of 0 in r²SCAN+rVV10, 9.5 in PBEsol and 7 in the LDA. Its own record lists a doubt.", "r²SCAN+rVV10": 1.5, "PBEsol": 3.8, "LDA": 3.2}]}, {"quantity": "the permittivity between fields of ±1 MV/cm normal to the film", "methods_and_checks": ["DFT in VASP at 0 K, in small ordered cells, from structures that the learned potential PET-MAD proposed. Each functional has its own relaxations. Of the checks against measurements that bear on such cells, r²SCAN+rVV10 passed none and missed 1, as the members' records say. A doped cell is one arrangement in one shape of cell, either of which can decide the sign of a change."], "members": [{"note": "Its own record lists a doubt.", "r²SCAN+rVV10": 163.0, "PBEsol": 190.0, "LDA": 167.0}, {"note": "Its own record lists a doubt.", "r²SCAN+rVV10": 117.0, "PBEsol": 148.0, "LDA": 123.0}]}, {"quantity": "the gap, in eV", "methods_and_checks": ["DFT in VASP at 0 K, in small ordered cells, from structures that the learned potential PET-MAD proposed. Each functional has its own relaxations, but for the hybrids and any G₀W₀, which are on the r²SCAN+rVV10 structures. Of the checks against measurements that bear on such cells, HSE06 passed 1 and missed none, as the members' records say. A doped cell is one arrangement in one shape of cell, either of which can decide the sign of a change."], "members": [{"note": "Its own record lists a doubt.", "r²SCAN+rVV10": 2.29, "PBEsol": 1.95, "LDA": 1.86, "HSE06": 3.5, "dielectric-dependent hybrid": 3.22}, {"note": "Its own record lists a doubt.", "r²SCAN+rVV10": 2.18, "PBEsol": 1.79, "LDA": 1.75, "HSE06": 3.41, "dielectric-dependent hybrid": 3.09}]}]}